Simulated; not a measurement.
{"material": "amorphous SiO₂/largely crystalline HfO₂ with an oxide layer of 75% Gd and 25% Mg", "family": "dipole layers between amorphous silica and largely crystalline hafnia", "design": {"dopant": "Gd", "codopant": "Mg", "share": 25}, "added_cations_1e14_per_cm2": {"Gd": 5.44, "Mg": 1.81}, "method": "Learned potentials made this structure. NEP89 quenched the two films, and PET-MAD relaxed them, and then, with every mass set to 25 u, melted the middle of the stack at 5000 K, held it at 3200 K for 4.5 ps, cooled it to 1400 K in 9 ps and then to 100 K, and relaxed it. r²SCAN in VASP at 420 eV (PAW, Γ point, dipole correction) then relaxed it for up to 12 steps, towards 0.12 eV/Å. Atoms tagged 0 stayed where the potentials put them, and those tagged 2 moved as one body. A threshold shift is the vacuum step of a blank, which is the same stack with a layer of HfO₂, less this stack's. The learned potential is poor for open 4f shells, so it melted Y in place of Gd, and only the DFT relaxation tells the two apart. There Gd is trivalent, with its 4f electrons held in the core, so their levels are left out of the gap. Our DFT code has no PAW file of Eu, Gd or Yb with 4f in the core, so VASP calculated these cells. The undoped ones are our DFT code's.", "check_against_measurements": "This method missed its check: for six elements, differences between mean shifts were 0.32 V off, where 0.25 was allowed and predicting no change gives 0.44. That supports a large change's direction, and not its size. The other quantities are unchecked. Measured with Gd alone, in other stacks: about −0.35 V from a cap of unknown dose, though +0.11 V without the gate's silicon overlayer (Caraveo-Frescas et al., Applied Physics Letters, 2012).", "limits": "There is no silicon channel, gate metal or fixed charge, and the layer was put at the interface by hand. The potentials have no explicit long-range electrostatics. PET-MAD's energies favour large dipoles more than r²SCAN's do, so it probably exaggerates differences between layers. The slab's free faces can set its gap. The melt's height is fixed by an assumed volume for each oxide, which the added thickness mostly repeats.", "note": "This is one small glass. Its step scatters from glass to glass by 0.6 to 1.2 V, depending on the layer, so only the mean of many is a prediction. A state's shares are of its weight inside VASP's PAW spheres, and another division would give other shares.", "zero_of_the_shifts": "The blank only adds HfO₂ to HfO₂, which should shift nothing, yet its vacuum step lies 0.26 ± 0.05 V from that of the stack with no layer, for an unknown cause. So the zero of these shifts is unsure by about that much, and those from the blank were mostly more negative than the measured ones.", "threshold_shift_of_all_cells_V": {"mean": -0.456, "standard_error": 0.075, "cells": 126, "mean_from_the_stack_with_no_layer": -0.186}, "r2SCAN": {"vacuum_step_hafnia_less_silica_eV": -0.857, "slab_gap_eV": 3.948, "highest_filled_state_shares": {"O": 0.94, "Si": 0.0, "Hf": 0.06, "Mg": 0.0, "Gd": 0.0}, "lowest_empty_state_shares": {"O": 0.16, "Si": 0.0, "Hf": 0.81, "Mg": 0.0, "Gd": 0.03}, "threshold_shift_V": -0.494, "largest_force_left_eV_per_angstrom": 0.117, "dopants": {"Gd": {"effective_coordination_number": 6.0, "oxygen_bond_angstrom": 2.332, "share_of_its_oxygens_on_Si": 0.44, "share_of_its_oxygens_on_Hf": 0.68}, "Mg": {"effective_coordination_number": 4.01, "oxygen_bond_angstrom": 1.981, "share_of_its_oxygens_on_Si": 0.25, "share_of_its_oxygens_on_Hf": 0.88}}, "Si_O_Si_bridges": 42, "oxygens_on_one_Si": 12, "O_O_bonds": 0}, "structure_from_the_learned_potentials": {"cell_angstrom": [10.5, 10.5, 29.0], "elements": "O O O O Si O O Si O Si O Si O O O O O Si Si O O Si Si Si O Si O O O Si O O O Si Si O O O Si O Si O O Si O Si O O Si O O O O O Si O O O O O O Si O Si Si O O O Si O O Si O O Hf O O O O O Hf O Hf Hf O O O Hf Hf O Hf Hf O O Hf Hf O O O O O O O O O Hf O O Hf Hf O O O O O O O Hf O O O Hf Hf Hf O Hf Hf O O O Hf O O O Hf O O O Hf O Hf O Hf O Mg Gd O O Gd O O O O O Gd Gd O O Gd O Mg Gd O", "tags": "1110101011001110101010100111111101010000011100000000000110011100111100011122121222121121222221111111221212212122121121211121112222122112211121221111111111111111111", "positions_angstrom": [[5.708, 2.818, 11.23], [7.982, 8.31, 9.926], [0.796, 0.441, 12.362], [5.884, 2.443, 5.697], [2.75, 1.67, 15.544], [0.564, 1.267, 5.612], [4.009, 1.263, 12.343], [8.22, 1.629, 8.497], [8.717, 5.981, 9.576], [3.077, 5.98, 10.494], [4.979, 0.571, 7.462], [3.121, 4.092, 7.879], [6.828, 9.509, 11.906], [0.806, 9.362, 10.075], [2.872, 5.461, 12.028], [8.508, 2.124, 5.457], [9.173, 10.434, 10.919], [9.2, 8.319, 6.074], [1.754, 8.396, 9.199], [8.0, 7.351, 5.468], [5.368, 0.623, 10.102], [5.835, 0.018, 8.715], [8.276, 9.153, 11.259], [1.862, 1.843, 8.974], [3.276, 1.653, 5.828], [4.459, 7.994, 9.142], [8.107, 2.007, 10.023], [3.232, 4.848, 9.326], [10.171, 5.696, 11.816], [8.271, 7.242, 13.321], [8.09, 4.107, 11.291], [1.834, 6.956, 9.983], [7.012, 6.582, 7.745], [8.735, 5.554, 11.149], [3.934, 6.487, 6.366], [3.241, 9.044, 9.375], [9.583, 1.3, 7.693], [5.411, 6.386, 5.672], [4.66, 1.943, 6.646], [0.157, 7.94, 5.425], [6.974, 6.236, 6.144], [3.801, 0.576, 14.984], [3.18, 2.014, 9.946], [7.387, 2.693, 11.28], [1.915, 0.639, 7.882], [9.534, 1.0, 6.09], [1.792, 3.168, 8.011], [2.84, 7.321, 5.507], [8.152, 7.243, 8.705], [7.395, 0.229, 8.309], [2.162, 9.77, 5.621], [4.149, 7.168, 7.808], [7.429, 4.682, 5.825], [3.195, 5.057, 6.591], [1.643, 8.293, 6.004], [1.293, 1.031, 15.177], [4.443, 6.926, 10.369], [9.048, 9.944, 5.823], [7.467, 2.858, 7.739], [7.655, 6.362, 12.132], [6.99, 5.82, 15.856], [6.121, 9.256, 13.339], [4.41, 3.12, 7.736], [1.981, 0.748, 6.237], [4.48, 1.718, 10.873], [0.627, 1.526, 9.97], [5.734, 8.907, 8.85], [0.361, 3.377, 19.85], [7.337, 3.072, 6.13], [9.196, 7.953, 7.677], [1.437, 8.235, 7.601], [0.271, 0.194, 10.857], [5.461, 3.9, 14.352], [0.487, 8.028, 20.027], [2.12, 0.577, 23.147], [0.367, 6.976, 23.572], [1.718, 8.188, 14.146], [2.123, 9.824, 21.563], [8.79, 1.249, 17.896], [5.621, 9.831, 21.56], [9.119, 0.578, 23.145], [5.62, 7.304, 21.76], [9.123, 8.048, 19.091], [5.62, 0.581, 23.144], [4.55, 8.034, 16.366], [7.946, 2.498, 15.216], [5.62, 2.054, 21.754], [0.283, 0.454, 17.012], [7.371, 8.418, 22.043], [7.371, 4.536, 23.517], [5.62, 5.83, 23.148], [0.372, 3.163, 22.045], [3.871, 4.535, 23.52], [2.233, 7.222, 18.445], [6.546, 3.808, 16.029], [1.442, 4.26, 15.995], [8.484, 4.17, 17.249], [5.564, 3.966, 17.734], [3.015, 1.81, 17.162], [10.119, 9.312, 17.972], [0.37, 4.533, 23.517], [9.121, 7.299, 21.751], [1.255, 0.703, 19.018], [7.373, 6.978, 23.57], [7.39, 8.535, 19.889], [7.371, 3.168, 22.043], [2.12, 7.296, 21.757], [0.131, 3.906, 14.571], [3.869, 8.416, 22.047], [9.179, 3.011, 18.702], [7.37, 9.786, 23.518], [0.369, 9.783, 23.514], [7.518, 3.084, 19.851], [2.12, 2.046, 21.756], [9.892, 6.082, 18.68], [3.926, 9.331, 19.302], [3.868, 6.976, 23.575], [5.604, 2.818, 19.274], [9.121, 2.05, 21.756], [6.909, 7.915, 14.077], [3.707, 2.985, 19.899], [1.242, 5.878, 19.425], [3.87, 3.167, 22.045], [2.0, 2.565, 18.881], [6.625, 10.368, 14.419], [1.967, 9.258, 19.129], [2.12, 5.827, 23.149], [5.62, 4.582, 21.562], [3.87, 1.726, 23.571], [3.872, 9.785, 23.521], [7.581, 0.698, 16.297], [7.369, 1.728, 23.569], [9.118, 9.827, 21.56], [8.161, 7.502, 17.328], [6.441, 7.76, 16.146], [9.121, 4.576, 21.559], [0.37, 1.725, 23.575], [5.833, 1.737, 16.19], [9.067, 5.942, 16.523], [2.116, 9.646, 17.089], [9.12, 5.829, 23.143], [1.991, 4.552, 18.103], [0.371, 8.413, 22.042], [2.122, 4.575, 21.564], [3.762, 4.625, 13.709], [5.693, 1.799, 13.796], [7.734, 1.927, 12.652], [6.59, 9.579, 17.073], [9.716, 1.938, 13.992], [5.624, 0.963, 18.772], [0.543, 6.085, 16.25], [9.206, 6.636, 14.471], [2.617, 5.611, 14.945], [9.395, 0.282, 15.489], [0.914, 6.24, 13.438], [2.394, 7.535, 16.154], [4.574, 9.023, 13.234], [2.855, 3.122, 14.888], [2.612, 10.009, 13.358], [9.061, 8.428, 12.522], [5.877, 9.741, 19.639], [4.458, 10.404, 17.129], [0.464, 2.612, 17.278]]}, "structure_after_r2SCAN": {"cell_angstrom": [10.5, 10.5, 29.0], "elements": "O O O O Si O O Si O Si O Si O O O O O Si Si O O Si Si Si O Si O O O Si O O O Si Si O O O Si O Si O O Si O Si O O Si O O O O O Si O O O O O O Si O Si Si O O O Si O O Si O O Hf O O O O O Hf O Hf Hf O O O Hf Hf O Hf Hf O O Hf Hf O O O O O O O O O Hf O O Hf Hf O O O O O O O Hf O O O Hf Hf Hf O Hf Hf O O O Hf O O O Hf O O O Hf O Hf O Hf O Mg Gd O O Gd O O O O O Gd Gd O O Gd O Mg Gd O", "tags": "1110101011001110101010100111111101010000011100000000000110011100111100011122121222121121222221111111221212212122121121211121112222122112211121221111111111111111111", "positions_angstrom": [[5.715, 2.899, 11.126], [7.953, 8.293, 9.914], [0.687, 0.508, 12.317], [5.884, 2.443, 5.697], [2.74, 1.791, 15.391], [0.564, 1.267, 5.612], [4.013, 1.343, 12.29], [8.22, 1.629, 8.497], [8.702, 5.944, 9.526], [3.075, 5.994, 10.472], [4.979, 0.571, 7.462], [3.121, 4.092, 7.879], [6.81, 9.586, 11.856], [0.822, 9.394, 10.074], [2.866, 5.476, 11.994], [8.508, 2.124, 5.457], [9.132, 10.448, 10.786], [9.2, 8.319, 6.074], [1.757, 8.418, 9.19], [8.0, 7.351, 5.468], [5.381, 0.66, 10.086], [5.835, 0.018, 8.715], [8.241, 9.191, 11.205], [1.862, 1.843, 8.974], [3.276, 1.653, 5.828], [4.46, 7.999, 9.138], [8.137, 2.068, 10.001], [3.232, 4.859, 9.314], [10.187, 5.759, 11.724], [8.234, 7.267, 13.22], [8.17, 4.089, 11.378], [1.839, 6.98, 9.97], [7.012, 6.582, 7.745], [8.748, 5.551, 11.101], [3.934, 6.487, 6.366], [3.246, 9.06, 9.365], [9.583, 1.3, 7.693], [5.411, 6.386, 5.672], [4.66, 1.943, 6.646], [0.157, 7.94, 5.425], [6.974, 6.236, 6.144], [3.782, 0.671, 14.878], [3.182, 2.027, 9.915], [7.38, 2.72, 11.248], [1.915, 0.639, 7.882], [9.534, 1.0, 6.09], [1.792, 3.168, 8.011], [2.84, 7.321, 5.507], [8.152, 7.243, 8.705], [7.395, 0.229, 8.309], [2.162, 9.77, 5.621], [4.149, 7.168, 7.808], [7.429, 4.682, 5.825], [3.195, 5.057, 6.591], [1.643, 8.293, 6.004], [1.279, 1.15, 15.048], [4.444, 6.935, 10.363], [9.048, 9.944, 5.823], [7.467, 2.858, 7.739], [7.642, 6.384, 12.023], [6.973, 6.011, 15.864], [6.075, 9.278, 13.263], [4.41, 3.12, 7.736], [1.981, 0.748, 6.237], [4.497, 1.777, 10.827], [0.608, 1.555, 9.942], [5.734, 8.913, 8.857], [0.35, 3.554, 19.684], [7.337, 3.072, 6.13], [9.196, 7.953, 7.677], [1.437, 8.235, 7.601], [0.222, 0.224, 10.805], [5.515, 4.032, 14.242], [0.47, 8.189, 19.85], [2.099, 0.783, 22.936], [0.346, 7.182, 23.361], [1.697, 8.254, 14.068], [2.102, 10.03, 21.352], [8.779, 1.416, 17.8], [5.6, 10.037, 21.349], [9.098, 0.784, 22.934], [5.599, 7.51, 21.55], [9.12, 8.219, 18.937], [5.599, 0.787, 22.933], [4.62, 8.21, 16.256], [7.938, 2.612, 15.111], [5.599, 2.26, 21.543], [0.306, 0.605, 16.895], [7.35, 8.624, 21.832], [7.35, 4.741, 23.306], [5.598, 6.036, 22.938], [0.35, 3.369, 21.834], [3.85, 4.741, 23.309], [2.24, 7.375, 18.339], [6.585, 3.979, 15.908], [1.473, 4.354, 15.892], [8.5, 4.306, 17.103], [5.54, 4.088, 17.555], [2.971, 2.014, 17.004], [10.14, 9.507, 17.877], [0.349, 4.739, 23.306], [9.1, 7.505, 21.54], [1.278, 0.874, 18.87], [7.352, 7.184, 23.36], [7.378, 8.668, 19.716], [7.35, 3.374, 21.832], [2.099, 7.502, 21.546], [0.199, 4.025, 14.428], [3.848, 8.622, 21.836], [9.17, 3.175, 18.571], [7.349, 9.992, 23.308], [0.348, 9.989, 23.303], [7.495, 3.289, 19.669], [2.099, 2.252, 21.545], [9.903, 6.261, 18.505], [3.903, 9.456, 19.19], [3.847, 7.182, 23.364], [5.582, 3.004, 19.13], [9.1, 2.255, 21.545], [6.864, 7.922, 13.941], [3.687, 3.203, 19.726], [1.24, 6.038, 19.291], [3.848, 3.373, 21.834], [1.992, 2.729, 18.749], [6.552, 10.31, 14.448], [1.95, 9.418, 18.994], [2.098, 6.033, 22.938], [5.598, 4.788, 21.351], [3.848, 1.932, 23.36], [3.85, 9.991, 23.31], [7.595, 0.837, 16.25], [7.348, 1.934, 23.358], [9.096, 10.033, 21.35], [8.262, 7.748, 17.134], [6.506, 7.982, 16.029], [9.1, 4.782, 21.348], [0.349, 1.931, 23.364], [5.848, 1.855, 16.083], [9.08, 6.095, 16.434], [2.115, 9.804, 16.968], [9.099, 6.035, 22.932], [1.969, 4.716, 17.974], [0.35, 8.619, 21.832], [2.101, 4.781, 21.353], [3.793, 4.717, 13.635], [5.689, 1.869, 13.763], [7.674, 1.876, 12.582], [6.616, 9.744, 17.098], [9.73, 2.045, 13.87], [5.573, 1.156, 18.665], [0.55, 6.156, 16.066], [9.155, 6.66, 14.376], [2.698, 5.687, 14.906], [9.38, 0.407, 15.414], [0.894, 6.257, 13.411], [2.477, 7.622, 16.057], [4.53, 9.057, 13.116], [2.862, 3.216, 14.69], [2.557, 10.075, 13.266], [9.034, 8.471, 12.457], [5.894, 9.892, 19.432], [4.45, 10.546, 17.011], [0.446, 2.758, 17.153]]}, "run_times": ["melt and quench of 2 cells with the learned potential PET-MAD, 64 runs (163 atoms): 2,871 to 4,697 s each on 4 vCPUs (AMD EPYC).", "r²SCAN relaxation in VASP, 126 runs (163 atoms): 988 to 4,144 s each on 16 vCPUs (AMD EPYC, Intel Xeon).", "HSE06 single point in VASP, 4 runs (163 atoms): 1,244 to 1,640 s each on 16 vCPUs (AMD EPYC, Intel Xeon)."]}